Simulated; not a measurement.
{"formula": "NiPdPtCu", "space_group": "I-4m2", "property": "relaxed structure and formation energy", "method": {"name": "r²SCAN", "program": "dft", "known_error": "On magnetic metals in our tests, it missed measured formation enthalpies by 0.08 eV per atom and volumes by 2% on average. Its competing phases and elements may have used any of our builds. Put on one zero, their energies agreed within 0.13 meV per atom in nine of ten, but about one magnetic run in fifty ended in another state."}, "notes": ["A learned potential took the relaxation's first steps, and DFT finished it. No distortion of lower symmetry was looked for, except any that an order of spins or orbitals brings, so the crystal may be unstable against one.", "The values with spin–orbit coupling rest on a further run, with no atom moved and the spins started along c. All the others leave it out.", "The hull is built from a list of measured and predicted phases of these elements, in the same method. Most of those were relaxed by a learned potential and then loosely by DFT, which in a few left the potential's cell as it was.", "In our tests the cohesive energies of 22 transition metals missed by 0.4 eV per atom on average, and a compound carries its elements' errors in proportion.", "The states at the Fermi level are averaged over about 0.1 eV.", "Our list of phases has no other structure of this formula, so none was compared.", "r²SCAN can give a metal moments that are too large, or that the real one lacks, and can choose the wrong order."], "structure": {"cell": {"a": 3.881, "c": 7.006}, "sites": [["Ni", "2a", 0, 0, 0], ["Pd", "2c", 0, 0.5, 0.25], ["Pt", "2d", 0, 0.5, 0.75], ["Cu", "2b", 0, 0, 0.5]], "relaxed_in": "r²SCAN", "before_relaxation": {"source": "a calculated one from the Alexandria database", "space_group": "F-43m", "cell": {"a": 6.017}, "sites": [["Ni", "4a", 0, 0, 0], ["Pd", "4c", 0.25, 0.25, 0.25], ["Pt", "4d", 0.75, 0.75, 0.75], ["Cu", "4b", 0.5, 0.5, 0.5]]}}, "values": {"formation_energy_eV_per_atom": -0.102, "energy_above_hull_meV_per_atom": 25, "cohesive_energy_eV_per_atom": 4.68, "band_gap_eV": 0.0, "states_at_fermi_level_per_eV_per_atom": 0.68, "unenhanced_sommerfeld_coefficient_mJ_per_K2_per_mol_of_atoms": 1.6, "density_g_per_cm3": 13.34, "volume_Å3_per_atom": 13.19, "magnetic_order": "ferromagnetic", "kind_of_order_is_decided_in_this_method": true, "net_moment_μB_per_formula_unit": 1.54, "formation_energy_with_spin_orbit_eV_per_atom": -0.096, "band_gap_with_spin_orbit_eV": 0.0, "states_at_fermi_level_with_spin_orbit_per_eV_per_atom": 0.66, "dimensions_of_bonding": 3, "is_polar": false, "nearest_neighbours_Å": {"Ni–Pd": 2.61, "Ni–Pt": 2.61, "Pd–Cu": 2.61}, "neighbours": {"Ni": "4 Pd at 2.61 Å, 4 Pt at 2.61 Å and 4 Cu at 2.74 Å [cuboctahedron]", "Pd": "4 Ni at 2.61 Å, 4 Cu at 2.61 Å and 4 Pt at 2.74 Å [cuboctahedron]", "Pt": "4 Ni at 2.61 Å, 4 Cu at 2.61 Å and 4 Pd at 2.74 Å [cuboctahedron]", "Cu": "4 Pd at 2.61 Å, 4 Pt at 2.61 Å and 4 Ni at 2.74 Å [cuboctahedron]"}, "shortest_distances_of_other_pairs_Å": {"Ni–Ni": 3.88, "Pd–Pd": 3.88, "Pt–Pt": 3.88, "Cu–Cu": 3.88}, "lowest_mixture_of_other_formulas": [{"formula": "PdCu", "space_group": "Pm-3m", "share_of_atoms": 0.5, "formation_energy_eV_per_atom": -0.124, "structure_is_from": "the Materials Project"}, {"formula": "NiPt", "space_group": "P4/mmm", "share_of_atoms": 0.5, "formation_energy_eV_per_atom": -0.132, "structure_is_from": "the Materials Project"}], "energy_above_that_mixture_meV_per_atom": 25}, "notes_on_the_results": {"notes": ["The crystal's relaxation began in space group F-43m with 4 atoms in the primitive cell, and didn't keep that symmetry.", "The formation energy is relative to ferromagnetic fcc Ni, fcc Pd (ferromagnetic in r²SCAN, unlike the real metal; the moments lower that metal by about 10 meV per Pd atom), fcc Pt and fcc Cu."]}, "run_times": {"relaxation_and_ground_state": ["The learned potential PET-OMat, first guess at the structure, which DFT may not use (4 atoms): 7 s on 4 vCPUs (AMD EPYC).", "r²SCAN single point, 10 runs: from 3 s (4 atoms, 6×6×6 k-mesh, spin-polarised) to 51 s (4 atoms, 3,888 k-points, spin-polarised) on 4 vCPUs, summing to 3.4 min.", "r²SCAN single point, 3 runs (16 atoms, spin-polarised): from 18 s (256 k-points, light settings) to 38 s (432 k-points) on 16 vCPUs (Intel Xeon), summing to 81 s.", "r²SCAN relaxation (4 atoms, 9×9×9 k-mesh, spin-polarised, 4 steps): 10 s on 4 vCPUs (Intel Xeon).", "r²SCAN relaxation, 7 runs (spin-polarised): from 12 s (8 atoms, 384 k-points, 4 steps) to 43 s (16 atoms, 432 k-points, 5 steps) on 16 vCPUs, summing to 2.9 min.", "r²SCAN single point with band energies (4 atoms, 3,888 k-points, bands at 336 k-points, spin-polarised): 21 s on 16 vCPUs (Intel Xeon).", "r²SCAN single point with density of states (4 atoms, 15×15×15 k-mesh, spin-polarised): 23 s on 16 vCPUs (Intel Xeon).", "r²SCAN+SOC single point with density of states (4 atoms, 15×15×15 k-mesh): 31 s on 16 vCPUs (AMD EPYC).", "Together these used 1.7 vCPU-hours."]}}